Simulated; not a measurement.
{"formula": "Ag3PtBr2Cl6", "space_group": "C2/m", "property": "relaxed structure and formation energy", "method": {"name": "r²SCAN+rVV10", "program": "dft"}, "notes": ["A learned potential took the relaxation's first steps, and DFT finished it. No distortion of lower symmetry was looked for, except any that an order of spins or orbitals brings, so the crystal may be unstable against one.", "The values with spin–orbit coupling rest on a further run, with no atom moved. All the others leave it out.", "The hull is built from a list of measured and predicted phases of these elements, in the same method. Most of those were relaxed by a learned potential and then loosely by DFT, which in a few left the potential's cell as it was.", "In our tests the cohesive energies of 22 transition metals missed by 0.4 eV per atom on average, and a compound carries its elements' errors in proportion.", "The states at the Fermi level are averaged over about 0.1 eV.", "A label such as Ag1 counts that element's sites, in the structure's order.", "The formation energy is relative to fcc Ag, fcc Pt, solid Br₂ and Cl₂ molecules.", "Our list of phases has no other structure of this formula, so none was compared."], "caution": "Some of these results are doubtful; see the notes after them.", "structure": {"cell": {"a": 13.587, "b": 7.281, "c": 5.712, "beta": 92.03}, "sites": [["Ag", "2a", 0, 0, 0], ["Ag", "4f", 0.25, 0.25, 0.5], ["Pt", "2d", 0, 0.5, 0.5], ["Br", "4i", 0.1795, 0, 0.1888], ["Cl", "4i", 0.3671, 0, 0.746], ["Cl", "8j", 0.0779, 0.2694, 0.7249]], "relaxed_in": "r²SCAN+rVV10", "before_relaxation": {"source": "a calculated one from the Alexandria database", "space_group": "C2/m", "cell": {"a": 13.823, "b": 7.554, "c": 5.94, "beta": 94.73}, "sites": [["Ag", "2a", 0, 0, 0], ["Ag", "4f", 0.25, 0.25, 0.5], ["Pt", "2d", 0, 0.5, 0.5], ["Br", "4i", 0.1754, 0, 0.2079], ["Cl", "4i", 0.3696, 0, 0.7279], ["Cl", "8j", 0.0792, 0.2763, 0.7242]]}}, "values": {"formation_energy_eV_per_atom": -0.593, "energy_above_hull_meV_per_atom": 25, "cohesive_energy_eV_per_atom": 2.8, "band_gap_eV": 0.0, "states_at_fermi_level_per_eV_per_atom": 0.57, "unenhanced_sommerfeld_coefficient_mJ_per_K2_per_mol_of_atoms": 1.34, "density_g_per_cm3": 5.24, "volume_Å3_per_atom": 23.53, "magnetic_order": "none", "formation_energy_with_spin_orbit_eV_per_atom": -0.595, "band_gap_with_spin_orbit_eV": 0.0, "states_at_fermi_level_with_spin_orbit_per_eV_per_atom": 0.58, "dimensions_of_bonding": 3, "is_polar": false, "nearest_neighbours_Å": {"Pt–Cl": 2.33, "Ag–Br": 2.63}, "neighbours": {"Ag1": "2 Br at 2.63 Å and 4 Cl at 2.75 Å [AgBr₂Cl₄ octahedron, angles 82 to 98°]", "Ag2": "2 Br at 2.70 Å and 4 Cl (2 at 2.71 and 2 at 2.77 Å) [AgBr₂Cl₄ octahedron, angles 74 to 106°]", "Pt": "6 Cl (2 at 2.33 and 4 at 2.34 Å) [PtCl₆ octahedron]", "Br": "3 Ag (1 at 2.63 and 2 at 2.70 Å)", "Cl1": "1 Pt at 2.33 Å and 2 Ag at 2.77 Å", "Cl2": "1 Pt at 2.34 Å and 2 Ag at 2.71 and 2.75 Å"}, "shortest_distances_of_other_pairs_Å": {"Ag–Ag": 3.64, "Ag–Pt": 3.85}, "lowest_mixture_of_other_formulas": [{"formula": "Ag2PtCl6", "space_group": "R-3", "share_of_atoms": 0.667, "formation_energy_eV_per_atom": -0.721, "structure_is_by_analogy": true}, {"formula": "Ag3Br2Cl2", "space_group": "P-1", "share_of_atoms": 0.194, "formation_energy_eV_per_atom": -0.531, "structure_is_from": "OQMD"}, {"formula": "Ag2PtBr6", "space_group": "R-3", "share_of_atoms": 0.083, "formation_energy_eV_per_atom": -0.411, "structure_is_from": "our own calculations"}, {"formula": "Br2", "share_of_atoms": 0.056}], "energy_above_that_mixture_meV_per_atom": 25}, "notes_on_the_results": {"notes": ["Through its 2 Br and 4 Cl, Ag1 shares corners with 8 Ag (Ag–Br/Cl–Ag 125 to 126°) and 4 Pt. Through its 2 Br and 4 Cl, Ag2 shares edges with 2 Ag and 2 Pt, and corners with 4 Ag (Ag–Br/Cl–Ag 125 to 126°). Through its 6 Cl, Pt shares edges with 4 Ag, and corners with 4 Ag.", "No lower state came from starting with parallel or opposed spins.", "Its Fermi level lies about 0.4 eV below a gap of about 0.7 eV, with 1 hole between them for every 12 atoms.", "In our runs, under 1% of the halogen-rich crystals that began from a measured structure were metals without moments. So the real crystal may distort, split its valences or take moments, and have a gap, though HSE06 seldom opened one in such a metal's own structure."], "on_the_method": {"known_error": "On compounds with a large volume per atom in our tests, it missed measured formation enthalpies by 0.06 eV per atom and volumes by 1.7% on average. Its competing phases and elements may have used any of our builds. Put on one zero, their energies agreed within 0.13 meV per atom in nine of ten, but about one magnetic run in fifty ended in another state."}}, "run_times": {"relaxation_and_ground_state": ["The learned potential PET-MAD, first guess at the structure, which DFT may not use (12 atoms): 17 s on 4 vCPUs (AMD EPYC).", "r²SCAN+rVV10 single point (12 atoms, 30 k-points, spin-polarised): 25 s on 4 vCPUs (Intel Xeon).", "r²SCAN+rVV10 single point, 17 runs: from 6 s (12 atoms, 120 k-points, spin-polarised, light settings) to 59 s (24 atoms, 72 k-points, spin-polarised, light settings) on 16 vCPUs, summing to 5.7 min.", "r²SCAN+rVV10 relaxation (12 atoms, 144 k-points, 6 steps): 19 s on 16 vCPUs (Intel Xeon).", "r²SCAN+rVV10 single point with band energies (12 atoms, 160 k-points, bands at 242 k-points): 14 s on 16 vCPUs (Intel Xeon).", "r²SCAN+rVV10 single point with density of states (12 atoms, 75 k-points, 600-point k-mesh for the density of states): 8 s on 16 vCPUs (AMD EPYC).", "r²SCAN+rVV10+SOC single point with density of states (12 atoms, 75 k-points, 600-point k-mesh for the density of states): 63 s on 16 vCPUs (Intel Xeon).", "Together these used 2.0 vCPU-hours."]}}